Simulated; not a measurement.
{"formula": "Rh2TeO6", "space_group": "P4_2/mnm", "property": "Raman spectrum", "method": {"name": "harmonic modes at Γ, from force constants and Raman tensors by perturbation theory in r²SCAN, with Placzek's formula for a powder's areas at 532 nm and 300 K, off resonance", "program": "The DFT code, with our own scripts for the modes, their symmetries and their areas", "known_error": "In our tests on 40 insulators, half of 110 measured Raman lines were met within 1.4%, and nine in ten within 7%; none of those crystals had an imaginary mode at Γ."}, "notes": ["Strongest means of largest area. Widths aren't calculated, and a narrow line may stand taller.", "A mode whose frequency is imaginary or zero has no Raman strength.", "Only a few kinds of bond are examined in naming a mode's motion, so it may also stretch others.", "A negative frequency is an imaginary one.", "The k-points can move a metal's low modes far: in our tests a denser mesh raised one by half in one metal, and made a large imaginary one real in another.", "The values leave out spin–orbit coupling.", "The remaining notes are on the crystal's structure and ground state.", "The ground state's two gaps alone don't show whether spin–orbit coupling has inverted the bands."], "caution": "Some of these results are doubtful; see the notes after them.", "structure": {"cell": {"a": 4.585, "c": 9.327}, "sites": [["Rh", "4e", 0, 0, 0.3331], ["Te", "2a", 0, 0, 0], ["O", "4f", 0.3017, 0.3017, 0], ["O", "8j", 0.3094, 0.3094, 0.3373]], "relaxed_in": "r²SCAN", "starting_structure": "a calculated one from the Materials Project"}, "values": {"lines_allowed_by_symmetry": 16, "strongest_line_cm-1": null, "strongest_line_percent_of_area": null, "strongest_line_efficiency_1e-9_per_cm_per_sr": null, "total_efficiency_1e-9_per_cm_per_sr": null, "lines": [{"frequency_cm-1": -130, "symmetry": "B1g", "area_percent_of_strongest": null, "kinetic_energy_and_motion": "O 100%"}, {"frequency_cm-1": 168, "symmetry": "Eg", "area_percent_of_strongest": null, "kinetic_energy_and_motion": "Rh 86%"}, {"frequency_cm-1": 214, "symmetry": "Eg", "area_percent_of_strongest": null, "kinetic_energy_and_motion": "O 89%"}, {"frequency_cm-1": 276, "symmetry": "Eg", "area_percent_of_strongest": null, "kinetic_energy_and_motion": "Rh 91%"}, {"frequency_cm-1": 276, "symmetry": "B2g", "area_percent_of_strongest": null, "kinetic_energy_and_motion": "Rh 81%, O 19%"}, {"frequency_cm-1": 300, "symmetry": "B1g", "area_percent_of_strongest": null, "kinetic_energy_and_motion": "O 100%"}, {"frequency_cm-1": 316, "symmetry": "A1g", "area_percent_of_strongest": null, "kinetic_energy_and_motion": "Rh 100%"}, {"frequency_cm-1": 536, "symmetry": "Eg", "area_percent_of_strongest": null, "kinetic_energy_and_motion": "O 95%; stretches Rh–O"}, {"frequency_cm-1": 556, "symmetry": "A1g", "area_percent_of_strongest": null, "kinetic_energy_and_motion": "O 100%; stretches Te–O and Rh–O"}, {"frequency_cm-1": 580, "symmetry": "B2g", "area_percent_of_strongest": null, "kinetic_energy_and_motion": "O 82%, Rh 18%; stretches Rh–O and Te–O"}, {"frequency_cm-1": 580, "symmetry": "Eg", "area_percent_of_strongest": null, "kinetic_energy_and_motion": "O 97%; stretches Rh–O"}, {"frequency_cm-1": 630, "symmetry": "Eg", "area_percent_of_strongest": null, "kinetic_energy_and_motion": "O 96%; stretches Rh–O"}, {"frequency_cm-1": 635, "symmetry": "A1g", "area_percent_of_strongest": null, "kinetic_energy_and_motion": "O 100%; stretches Te–O and Rh–O"}, {"frequency_cm-1": 674, "symmetry": "B2g", "area_percent_of_strongest": null, "kinetic_energy_and_motion": "O 100%; stretches Te–O and Rh–O"}, {"frequency_cm-1": 761, "symmetry": "A1g", "area_percent_of_strongest": null, "kinetic_energy_and_motion": "O 100%; stretches Rh–O"}, {"frequency_cm-1": 770, "symmetry": "B2g", "area_percent_of_strongest": null, "kinetic_energy_and_motion": "O 99%; stretches Rh–O"}], "optical_modes_by_where_symmetry_allows_them": {"Raman": "4A1g + 2B1g + 4B2g + 6Eg", "infrared": "4A2u + 8Eu", "neither Raman nor infrared": "A1u + 2A2g + 5B1u + B2u"}, "mean_electronic_permittivity": null}, "ground_state": {"method": "r²SCAN", "program": "dft", "energy_above_hull_meV_per_atom": 4, "magnetic_order": "none"}, "notes_on_the_results": {"notes": ["In r²SCAN the crystal has almost no gap, so any laser would be in resonance.", "In r²SCAN the least direct gap is only 0.27 eV, under our limit of 0.7 eV, below which a response of third order depends strongly on the gap, and may not be converged. So the lines' areas, the permittivity and any longitudinal frequency are unsettled, and nothing that rests on them counts as a value.", "By the unsettled areas, the line of largest area above 50 cm⁻¹, at 635 cm⁻¹ and of symmetry A1g, has an efficiency of 15166 × 10⁻⁹ per cm and steradian, and 30% of the area of all the lines above 50 cm⁻¹. Together, they have 50924 × 10⁻⁹ per cm and steradian.", "The line at 556 cm⁻¹ is 73% as strong as the strongest, so the calculation's error could make them change places.", "In the vibration at 635 cm⁻¹, with the largest move of an atom taken as 0.1 Å, the first-order changes of length include +0.01 to +0.10 Å for Te–O (1.96 Å long) and −0.06 to −0.01 Å for Rh–O (2.01 to 2.02 Å long).", "For the three strongest lines by the unsettled areas, the sites with at least 15% of the kinetic energy are: O1 (95%) in the A1g line at 635 cm⁻¹; O2 (96%) in the A1g line at 556 cm⁻¹; O2 (99%) in the A1g line at 761 cm⁻¹. An element's sites are numbered in the structure's order.", "With a least direct gap of only 0.27 eV in r²SCAN, the Raman strengths are rough, and in our test a gap of 1.2 eV gave ZnO the wrong strongest line. They grow fast as a gap narrows, so any error in the gap shows in them, and a laser of 2.33 eV that is near the real gap, or above it, gives other strengths, by resonance.", "An imaginary frequency means that in r²SCAN the crystal would distort along that vibration. Moving the atoms along the vibration at 130i cm⁻¹ would lower the space group to Pnnm.", "Its harmonic spectrum, by frozen waves, has a mode of 124i cm⁻¹ at Γ, so the crystal may distort at 0 K, and all of this is for the undistorted structure.", "The remaining notes are on the crystal's structure and ground state.", "In r²SCAN, a gap as narrow as this crystal's is often half the real one, or less."]}, "run_times": {"this_property": ["r²SCAN DFPT Γ-point phonons with their ground state (18 atoms, 486 k-points): 38 min on 16 vCPUs (Intel Xeon).", "r²SCAN DFPT Raman tensors and χ⁽²⁾ with their ground state (18 atoms, 75 k-points, 500-point k-mesh for the density and further k-points of its own for the field's response): 26 min on 16 vCPUs (Intel Xeon).", "Together these used 17 vCPU-hours."]}}